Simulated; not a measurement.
{"conductor": "Al3Sc (L12)", "space_group": "Pm-3m (221)", "shape": "a free-standing (111) film", "atoms_in_the_bare_cut's_repeat": "Al39Sc13", "cover_on_the_upper_face": "H", "nominal_thickness_nm_at_r²SCAN's_lattice": 3.07, "series": ["The (111) films of Al3Sc (L12), with H on the upper face", "Covers on the 3.07 nm (111) film of Al3Sc (L12)"], "about": "The ballistic conductance counts the channels that are open along the current, with the atoms at rest. It's the most that this perfect periodic structure could pass, with ideal contacts, and isn't a resistivity: a real line conducts far less once it's longer than a mean free path, and roughness can scatter its surface's states most.", "method": "Plane-wave PAW DFT in VASP, in r²SCAN, PBEsol and RPBE, at 450 eV, with the datasets H, Al and Sc_sv, about 13 Å of vacuum and no dipole correction. The structure is r²SCAN's, and in PBEsol and RPBE it's scaled evenly to that method's own bulk volume, without being relaxed again. The self-consistent run, which gives the work function, has a Gaussian smearing of 0.06 eV, and k-points that span 60 Å or more. In its fixed potential we took the bands and their slopes at 73 k-points in r²SCAN. Our own script then continued each level linearly across its cell of that mesh, found the chemical potential at 300 K, and averaged the number of open channels over the electrons' energies. The bulk's values are calculated likewise, along the same direction. The nominal thickness is that of a layer that holds the conductor's atoms at the bulk's mean volume for an atom. The adsorption energy is over the bare film and half of a molecule of H2, at 0 K and with no zero-point energy, so a negative one binds. 1 fΩ m² is 10⁻¹⁵ Ω m², and one quantum is 77.5 µS.", "structure_found_by": "It's a flat cut through the crystal. It keeps r²SCAN's bulk lattice along its plane, in the shortest repeat. PBEsol relaxed all its atoms, both as cut and from a shaken start with no symmetry. The shaken one ended no lower, to within 13 meV, so r²SCAN then relaxed the other. Longer repeats and other packings weren't searched, so it needn't be the lowest form, and a real film might reconstruct or break up. One H atom in each repeat was then set on the upper face at 6 places in turn, and the whole film was shaken and relaxed in PBEsol. Those ended up to 0.81 eV apart, and r²SCAN relaxed the lowest, in any symmetry that it nearly had and that cost it no energy. It did the same for the next that was over 0.02 eV higher, and this is the lower of the two. Other coverages, other orders and starts beneath the face weren't tried. The cover has one atom in each repeat of the bare film, or 3.5 per nm². It's perfectly ordered, so it changes the bands but scatters nothing. Its atoms lie 5.8 Å apart, in rows that are 5.0 Å apart and run at 60° to [10-1] and 30° to [1-21]. r²SCAN's relaxation has 0.1 eV of smearing, and k-points that span 40 Å or more. With those it also tried a start with parallel moments and one with mixed signs. No moment of 0.1 μB stayed that lowers the cell by 3 meV, so the final runs start with no spin.", "tests": "Our sums gave free electrons' exact conductance within 1% in one, two and three dimensions, but they can miscount at a node or a small gap, usually upwards, unless the mesh there is very fine. Several metals' bulk conductances are within about 1% of those that a second code, our DFT code, gave by another method, and CoSi's and CuAl2's within 3%. A finer mesh moved most tested bulks' by at most about 1%. In seven films, of Cu, Ru, Mo, NiAl, MoP, CoSi and NbAs, a cutoff of 600 eV, 5 Å more vacuum, denser k-points or a finer mesh for the bands moved r²SCAN's conductance by at most 1.1%, its excess energy by 0.4% and its work function by 0.03 eV (0.7%). ", "lab_check": "The conductance hasn't been checked against measurements. The work functions missed our check, on 24 clean faces of ten elements, in films of 1.5 nm or more, against Derry, Kern and Worth's recommended values (as arXiv:1902.07811 quotes them). On average r²SCAN's were 0.28 eV (5.9%) off, PBEsol's 0.20 eV (4.2%) and RPBE's 0.41 eV (8.7%), mostly too low, where our mark was 5%. Their changes between faces were 38 to 43% off, against a mark of 35%, though about 89% had the right sign.", "results": {"r²SCAN": {"ballistic_conductance_along": {"[10-1]": {"in_quanta_of_2e2_over_h_per_nm_of_width": 14.7, "per_area_of_the_cross_section_per_fOhm_m2": 0.372, "the_bulk's_per_fOhm_m2": 0.571, "over_the_bulk's": 0.651, "over_the_bare_film's": 0.987, "quanta_with_the_chemical_potential_shifted_by_eV": {"-0.2": 15.5, "-0.1": 14.1, "+0.1": 15.3, "+0.2": 14.8}, "conductivity_over_the_bulk's_if_all_states_had_one_lifetime": 0.46}, "[1-21]": {"in_quanta_of_2e2_over_h_per_nm_of_width": 14.1, "per_area_of_the_cross_section_per_fOhm_m2": 0.357, "the_bulk's_per_fOhm_m2": 0.562, "over_the_bulk's": 0.634, "over_the_bare_film's": 0.975, "quanta_with_the_chemical_potential_shifted_by_eV": {"-0.2": 14.8, "-0.1": 13.5, "+0.1": 14.7, "+0.2": 13.9}, "conductivity_over_the_bulk's_if_all_states_had_one_lifetime": 0.447}}, "density_of_states_at_the_chemical_potential_per_eV_and_atom_of_the_conductor": 0.315, "the_bulk's_density_of_states": 0.291, "mean_of_the_two_faces'_work_functions_eV": 4.27, "adsorption_energy_eV_per_atom": -0.43}, "PBEsol": {"lengths_scaled_by": 0.9967, "ballistic_conductance_along": {"[10-1]": {"in_quanta_of_2e2_over_h_per_nm_of_width": 14.8, "per_area_of_the_cross_section_per_fOhm_m2": 0.376, "the_bulk's_per_fOhm_m2": 0.576, "over_the_bulk's": 0.652, "over_the_bare_film's": 0.985, "quanta_with_the_chemical_potential_shifted_by_eV": {"-0.2": 15.8, "-0.1": 14.3, "+0.1": 15.3, "+0.2": 14.9}, "conductivity_over_the_bulk's_if_all_states_had_one_lifetime": 0.456}, "[1-21]": {"in_quanta_of_2e2_over_h_per_nm_of_width": 14.3, "per_area_of_the_cross_section_per_fOhm_m2": 0.362, "the_bulk's_per_fOhm_m2": 0.567, "over_the_bulk's": 0.638, "over_the_bare_film's": 0.98, "quanta_with_the_chemical_potential_shifted_by_eV": {"-0.2": 15.4, "-0.1": 13.6, "+0.1": 14.8, "+0.2": 14.5}, "conductivity_over_the_bulk's_if_all_states_had_one_lifetime": 0.447}}, "density_of_states_at_the_chemical_potential_per_eV_and_atom_of_the_conductor": 0.338, "the_bulk's_density_of_states": 0.31, "mean_of_the_two_faces'_work_functions_eV": 4.27, "adsorption_energy_eV_per_atom": -0.49}, "RPBE": {"lengths_scaled_by": 1.0122, "ballistic_conductance_along": {"[10-1]": {"in_quanta_of_2e2_over_h_per_nm_of_width": 14.6, "per_area_of_the_cross_section_per_fOhm_m2": 0.366, "the_bulk's_per_fOhm_m2": 0.562, "over_the_bulk's": 0.651, "over_the_bare_film's": 0.971, "quanta_with_the_chemical_potential_shifted_by_eV": {"-0.2": 15.8, "-0.1": 14.3, "+0.1": 15.3, "+0.2": 14.7}, "conductivity_over_the_bulk's_if_all_states_had_one_lifetime": 0.465}, "[1-21]": {"in_quanta_of_2e2_over_h_per_nm_of_width": 14.1, "per_area_of_the_cross_section_per_fOhm_m2": 0.351, "the_bulk's_per_fOhm_m2": 0.556, "over_the_bulk's": 0.631, "over_the_bare_film's": 0.961, "quanta_with_the_chemical_potential_shifted_by_eV": {"-0.2": 15.1, "-0.1": 13.6, "+0.1": 14.6, "+0.2": 13.8}, "conductivity_over_the_bulk's_if_all_states_had_one_lifetime": 0.45}}, "density_of_states_at_the_chemical_potential_per_eV_and_atom_of_the_conductor": 0.339, "the_bulk's_density_of_states": 0.328, "mean_of_the_two_faces'_work_functions_eV": 4.11, "adsorption_energy_eV_per_atom": -0.23}}, "agreement_on_the_conductance_per_area": {"[10-1]": {"range_across_methods_as_percent_of_their_mean": 3, "it_is": "below the bulk's in every method"}, "[1-21]": {"range_across_methods_as_percent_of_their_mean": 3, "it_is": "below the bulk's in every method"}}, "inside_the_film": {"about": "In r²SCAN. The shares of the conductance along [10-1] weigh each state by its projections on the atoms' spheres, which favour d orbitals.", "layers": 13, "spacings_of_the_top_layers_in_the_bulk_and_here_A": [[2.359, 2.414], [2.359, 2.387], [2.359, 2.362]], "the_cover": {"atoms_per_nm2": 3.5, "height_over_the_conductor's_highest_atom_A": 0.85, "bonds_within_1.25_times_its_shortest_A": {"Al": [1.87, 1.87], "Sc": [2.04]}, "percent_of_the_conductance": 0.1}, "percent_of_the_conductance_by_layer_from_the_top": [["Al3Sc", 7.7], ["Al3Sc", 7.7], ["Al3Sc", 6.2], ["Al3Sc", 7.1], ["Al3Sc", 8.4], ["Al3Sc", 8.7], ["Al3Sc", 8.3], ["Al3Sc", 8.0], ["Al3Sc", 8.1], ["Al3Sc", 6.7], ["Al3Sc", 6.3], ["Al3Sc", 8.1], ["Al3Sc", 8.6]], "surface_states": {"about": "States with over three quarters of their weight within 5 Å of the outermost atoms. We haven't tested which of them are topological.", "percent_of_the_conductance": 4, "percent_of_the_atoms_that_lie_there": 40}}, "structure_in_r²SCAN": {"repeat_A": [[5.7793, 0.0, 0.0], [2.8897, 5.0051, 0.0]], "currents'_directions": {"[10-1]": [1.0, 0.0, 0.0], "[1-21]": [0.0, -1.0, 0.0]}, "atoms_A": [["Al", 4.267, 2.487, 7.361], ["Al", 2.846, 0.027, 7.358], ["Al", 1.426, 2.487, 7.361], ["Sc", -0.043, -0.002, 7.522], ["Al", 1.428, 0.846, 9.805], ["Al", 2.846, 3.304, 9.805], ["Al", 4.265, 0.846, 9.805], ["Sc", 5.736, 3.333, 9.878], ["Al", 7.183, 4.168, 12.209], ["Al", 5.736, 1.661, 12.209], ["Al", 4.289, 4.168, 12.209], ["Sc", 2.846, 1.664, 12.212], ["Al", 4.294, 2.499, 14.573], ["Al", 2.846, -0.009, 14.572], ["Al", 1.399, 2.499, 14.573], ["Sc", -0.043, -0.006, 14.585], ["Al", 1.402, 0.827, 16.939], ["Al", 2.846, 3.33, 16.939], ["Al", 4.291, 0.827, 16.939], ["Sc", 5.736, 3.33, 16.945], ["Al", 7.18, 4.162, 19.305], ["Al", 5.736, 1.661, 19.305], ["Al", 4.292, 4.162, 19.305], ["Sc", 2.846, 1.66, 19.304], ["Al", 4.291, 2.492, 21.667], ["Al", 2.846, -0.011, 21.667], ["Al", 1.401, 2.492, 21.667], ["Sc", -0.043, -0.01, 21.667], ["Al", 1.403, 0.822, 24.027], ["Al", 2.846, 3.323, 24.027], ["Al", 4.289, 0.822, 24.027], ["Sc", 5.736, 3.323, 24.031], ["Al", 7.181, 4.156, 26.394], ["Al", 5.736, 1.656, 26.397], ["Al", 4.291, 4.156, 26.394], ["Sc", 2.846, 1.654, 26.387], ["Al", 4.287, 2.486, 28.76], ["Al", 2.846, -0.015, 28.753], ["Al", 1.406, 2.486, 28.76], ["Sc", -0.043, -0.018, 28.752], ["Al", 1.408, 0.826, 31.11], ["Al", 2.846, 3.327, 31.121], ["Al", 4.285, 0.826, 31.11], ["Sc", 5.736, 3.327, 31.136], ["Al", 7.15, 4.147, 33.554], ["Al", 5.736, 1.636, 33.479], ["Al", 4.322, 4.147, 33.554], ["Sc", 2.846, 1.665, 33.439], ["Al", 4.354, 2.508, 35.937], ["Al", 2.846, 0.039, 35.959], ["Al", 1.338, 2.508, 35.937], ["Sc", -0.043, -0.009, 35.849], ["H", 2.846, 3.2, 36.809]]}, "run_times": ["r²SCAN relaxation of a bulk crystal, in VASP (4 atoms): 21 s on 16 vCPUs (AMD EPYC).", "r²SCAN bands of a bulk crystal, in VASP (4 atoms): 249 s on 32 vCPUs (Intel Xeon).", "PBEsol relaxation of a bulk crystal, in VASP, 2 runs (4 atoms): 11 to 19 s each on 16 vCPUs (AMD EPYC).", "PBEsol bands of a bulk crystal, in VASP (4 atoms): 132 s on 32 vCPUs (AMD EPYC).", "RPBE relaxation of a bulk crystal, in VASP, 2 runs (4 atoms): 11 to 17 s each on 16 vCPUs (AMD EPYC).", "RPBE bands of a bulk crystal, in VASP (4 atoms): 50 s on 32 vCPUs (AMD EPYC).", "PBEsol relaxation of a film, in VASP, 10 runs (52 to 53 atoms): 565 to 5,588 s each on 32 vCPUs (AMD EPYC, Intel Xeon).", "r²SCAN relaxation of a film, in VASP, 3 runs (52 to 53 atoms): 4,124 to 7,990 s each on 32 vCPUs (AMD EPYC, Intel Xeon).", "r²SCAN single point of a film, in VASP, 7 runs (52 to 53 atoms): 1,264 to 6,070 s each on 32 vCPUs (AMD EPYC, Intel Xeon).", "r²SCAN bands of a film, in VASP, 2 runs (52 to 53 atoms): 5,364 to 9,431 s each on 32 vCPUs (AMD EPYC, Intel Xeon).", "r²SCAN single point of a bulk crystal, in VASP (4 atoms): 198 s on 16 vCPUs (AMD EPYC).", "PBEsol bands of a film, in VASP, 2 runs (52 to 53 atoms): 1,840 to 4,973 s each on 32 vCPUs (AMD EPYC, Intel Xeon).", "PBEsol single point of a bulk crystal, in VASP (4 atoms): 56 s on 16 vCPUs (AMD EPYC).", "RPBE bands of a film, in VASP, 2 runs (52 to 53 atoms): 2,154 to 4,082 s each on 32 vCPUs (AMD EPYC).", "RPBE single point of a bulk crystal, in VASP (4 atoms): 57 s on 16 vCPUs (Intel Xeon).", "PBEsol relaxation of a film, in VASP, which ended unfinished, 2 runs (53 atoms): 10,958 to 11,803 s each on 32 vCPUs (AMD EPYC, Intel Xeon).", "r²SCAN relaxation of a molecule, in VASP, 2 runs (2 atoms): 26 to 31 s each on 16 vCPUs (AMD EPYC).", "r²SCAN single point of a molecule, in VASP (2 atoms): 12 s on 16 vCPUs (AMD EPYC).", "PBEsol single point of a film, in VASP (52 atoms): 832 s on 32 vCPUs (AMD EPYC).", "PBEsol relaxation of a molecule, in VASP, 2 runs (2 atoms): 6 to 11 s each on 16 vCPUs (AMD EPYC, Intel Xeon).", "PBEsol single point of a molecule, in VASP (2 atoms): 7 s on 16 vCPUs (AMD EPYC).", "RPBE single point of a film, in VASP (52 atoms): 769 s on 32 vCPUs (AMD EPYC).", "RPBE relaxation of a molecule, in VASP, 2 runs (2 atoms): 6 to 25 s each on 16 vCPUs (AMD EPYC).", "RPBE single point of a molecule, in VASP (2 atoms): 8 s on 16 vCPUs (AMD EPYC)."]}